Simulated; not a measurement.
{"formula": "CH6N2OS", "space_group": "P2_1/c", "property": "refractive index and optical absorption", "method": {"name": "r²SCAN+rVV10 by independent particles, moved to HSE06's gap, without excitons, local fields, phonons or spin–orbit coupling", "program": "dft", "known_error": "In our tests on three crystals of molecules or rare-gas atoms the refractive index was 6 to 9% too high, partly because their relaxed cells are denser than the measured ones."}, "notes": ["Local fields, which are strong in a molecule or a molecular ion, would lower the index most along its bonds, and can halve the birefringence, though they hardly changed a carbonate's.", "The onsets rest on HSE06's gap, which is too narrow in such crystals, and leave out excitons, which lower a real edge and so take back much of that error, or reverse it. In our two tests, that gap lay 0.3 and 0.4 eV above the measured edge of absorption.", "Coordinates of k are in the reciprocal axes of the conventional cell.", "The remaining notes are on the crystal's structure and ground state.", "In a crystal of molecules, the gap in r²SCAN+rVV10 was typically 35 to 45% narrower than by G₀W₀ in our tests."], "values": {"refractive_index_at_long_wavelengths": 1.74, "electronic_permittivity": 3.04, "refractive_index_at_589_nm": 1.78, "refractive_index_at_589_nm_by_polarisation": {"along b": 1.69, "at 4° from c": 1.79, "nearly perpendicular to the bc plane": 1.85}, "birefringence_at_long_wavelengths": 0.145, "birefringence_at_589_nm": 0.162, "abbe_number": 30, "onset_of_direct_absorption_at_1_per_μm_eV": 5.03, "onset_above_band_gap_eV": 0.11, "onset_of_direct_absorption_at_10_per_μm_eV": 5.26, "direct_absorption_at_589_nm_per_μm": 0, "efficiency_of_an_ideal_solar_cell_0.5_μm_thick_by_direct_absorption_percent": 0.0}, "structure": {"cell": {"a": 5.945, "b": 8.855, "c": 7.856, "beta": 99.08}, "sites": [["C", "4e", 0.0514, 0.0952, 0.2146], ["H", "4e", 0.0552, 0.7177, 0.5024], ["H", "4e", 0.181, 0.5356, 0.1333], ["H", "4e", 0.233, 0.1645, 0.0298], ["H", "4e", 0.2912, 0.6305, 0.3256], ["H", "4e", 0.4382, 0.6141, 0.6369], ["H", "4e", 0.478, 0.2251, 0.4084], ["O", "4e", 0.4792, 0.6753, 0.5424], ["N", "4e", 0.0795, 0.1682, 0.0717], ["N", "4e", 0.1554, 0.5923, 0.2409], ["S", "4e", 0.2779, 0.0093, 0.3409]], "relaxed_in": "r²SCAN+rVV10", "starting_structure": "a calculated one from the Materials Project"}, "ground_state": {"method": "r²SCAN+rVV10", "program": "dft", "energy_above_hull_meV_per_atom": 33, "magnetic_order": "none"}, "notes_on_the_results": {"notes": ["Every transition is moved up by 0.88 eV, which makes the least direct gap 4.99 eV, as in HSE06. The band gap in HSE06 is 4.92 eV, and without phonons nothing is absorbed between the two.", "The transition across r²SCAN+rVV10's least direct gap, at a point near k = (0.07, 0.11, 0.03), is weak: its Kane energy 2|p|²/m is 0.04 eV, as a mean over polarisations. The first transition at that point whose mean Kane energy is 1 eV or more lies 0.29 eV higher.", "Some polarisation reaches 1 per μm at 5.00 eV, and at 5.16 eV all of them do, a spread of 0.16 eV. The first polarisation lies along b and the last perpendicular to the ab plane, 90° apart.", "Up to 12 eV, the mean ε₂, smoothed by 0.1 eV, has peaks of 3.9 at 5.8 eV, 3.0 at 6.9 eV, 2.8 at 9.1 eV and 4.1 at 10.6 eV."]}, "run_times": {"this_property": ["HSE06 single point with band energies (44 atoms, 16 k-points, bands at 6 k-points): 22 s on 16 vCPUs (AMD EPYC).", "r²SCAN+rVV10 single point with independent-particle optics (44 atoms, 40 k-points, 167 bands, k·p interpolation between the k-points): 34 s on 16 vCPUs (AMD EPYC).", "r²SCAN+rVV10 single point with independent-particle optics (44 atoms, 40 k-points, 1 k-point for the optics, 66 empty bands): 16 s on 16 vCPUs (AMD EPYC).", "Together these used 19 vCPU-minutes."]}}